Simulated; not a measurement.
{"formula": "Ti2Au6Zn", "space_group": "C2/m", "property": "Bader charges", "method": {"name": "r²SCAN, with Bader's analysis of the density", "program": "our DFT code", "known_error": "In our tests on over 100 crystals, our DFT code's and VASP's mean charges of an element differed by 0.01 e in the median, and by about 0.3 e at most, in perchlorates, where our DFT code's match a calculation with all the electrons."}, "notes": ["Sites are numbered by element in the order of the structure's list, and are given only where an element's atoms differ by 0.05 e or more.", "A Bader charge is not an oxidation state: in a salt it's usually smaller, and in an alloy it also counts how the atoms share the space.", "Our own script averages the atoms' charges, and gives any maximum of the density on a bond between two like atoms of a non-metal or metalloid to those atoms.", "Electrons between the atoms, as in an electride, count as an atom's unless the density has a maximum there.", "The values leave out spin–orbit coupling."], "structure": {"cell": {"a": 4.841, "b": 14.732, "c": 4.843, "beta": 119.02}, "sites": [["Ti", "4g", 0, 0.1634, 0], ["Au", "4i", 0.3243, 0, 0.1698], ["Au", "8j", 0.167, 0.3327, 0.3293], ["Zn", "2c", 0, 0, 0.5]], "relaxed_in": "r²SCAN", "starting_structure": "a calculated one from the Alexandria database"}, "values": {"mean_charges_e": {"Ti": 1.6, "Au": -0.64, "Zn": 0.64}, "charges_of_unlike_sites_e": {"Au1": -0.5, "Au2": -0.71}, "mean_basin_volumes_Å3": {"Ti": 9.9, "Au": 19.9, "Zn": 11.7}}, "ground_state": {"method": "r²SCAN", "program": "our DFT code", "energy_above_hull_meV_per_atom": 39, "magnetic_order": "none"}, "run_times": {"this_property": ["Our DFT code, r²SCAN single point with Bader charges (9 atoms, 600 k-points): 19 s on 16 vCPUs (AMD EPYC)."]}}